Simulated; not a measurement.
{"formula": "Hf3TiO8", "space_group": "P-1", "property": "electric field gradients and quadrupole couplings", "method": {"name": "r²SCAN", "program": "dft", "known_error": "In our tests on 74 crystals, 83 quadrupole couplings of various elements lay typically 10% from the measured ones, and within 25% four times in five, though small ones can be far off."}, "notes": ["The gradients are for atoms at rest. Vzz is the tensor's principal value of largest size. A coupling is the size of eQVzz/h, for the isotope's tabulated quadrupole moment Q (Stone, IAEA, INDC(NDS)-0833, 2021). A site's number counts its element's sites in the structure's order.", "Spin–orbit coupling is left out, which can move the gradients at and beside Hf. In our tests it moved some heavy elements' by next to nothing, and Bi's in Bi₂Se₃ by over half.", "The remaining notes are on the crystal's structure and ground state.", "In a wide-gap oxide of Ti, V, Nb, Ta, Mo or W, the gap in r²SCAN is typically 0 to 15% below the measured edge of absorption, by our tests."], "caution": "Some of these results are doubtful; see the notes after them.", "structure": {"cell": {"a": 5.044, "b": 5.26, "c": 10.203, "alpha": 90.66, "beta": 90.83, "gamma": 99.17}, "sites": [["Hf", "2i", 0.2154, 0.2859, 0.4804], ["Hf", "2i", 0.2183, 0.2916, 0.9786], ["Hf", "2i", 0.2201, 0.794, 0.7704], ["Ti", "2i", 0.2484, 0.7938, 0.2731], ["O", "2i", 0.0391, 0.0346, 0.6243], ["O", "2i", 0.0505, 0.0217, 0.1219], ["O", "2i", 0.0613, 0.533, 0.6248], ["O", "2i", 0.0633, 0.5293, 0.1342], ["O", "2i", 0.4273, 0.6471, 0.407], ["O", "2i", 0.426, 0.6567, 0.9168], ["O", "2i", 0.4337, 0.137, 0.3383], ["O", "2i", 0.4449, 0.16, 0.8323]], "relaxed_in": "r²SCAN", "starting_structure": "an ordered model of a disordered alloy, made by putting other elements into a structure from the Materials Project or the Crystallography Open Database and relaxing it with the learned potential PET-OMat"}, "values": {"sites": {"Hf1": {"Vzz_1e21_V_per_m2": -10.0, "asymmetry": 0.92, "isotope": "177Hf", "quadrupole_coupling_size_MHz": 817, "highest_NQR_line_MHz": 159}, "Hf2": {"Vzz_1e21_V_per_m2": 15.9, "asymmetry": 0.58, "isotope": "177Hf", "quadrupole_coupling_size_MHz": 1293, "highest_NQR_line_MHz": 267}, "Hf3": {"Vzz_1e21_V_per_m2": -12.6, "asymmetry": 0.99, "isotope": "177Hf", "quadrupole_coupling_size_MHz": 1026, "highest_NQR_line_MHz": 196}, "Ti": {"Vzz_1e21_V_per_m2": 2.96, "asymmetry": 0.28, "Vzz_axis": "at 51° to its shortest bond (to O)", "isotope": "49Ti", "quadrupole_coupling_size_MHz": 17.7, "highest_NQR_line_MHz": 3.76}, "O1": {"Vzz_1e21_V_per_m2": 1.66, "asymmetry": 0.66, "isotope": "17O", "quadrupole_coupling_size_MHz": 1.03, "highest_NQR_line_MHz": 0.287}, "O2": {"Vzz_1e21_V_per_m2": 1.67, "asymmetry": 0.8, "isotope": "17O", "quadrupole_coupling_size_MHz": 1.03, "highest_NQR_line_MHz": 0.283}, "O3": {"Vzz_1e21_V_per_m2": 1.2, "asymmetry": 0.12, "isotope": "17O", "quadrupole_coupling_size_MHz": 0.74, "highest_NQR_line_MHz": 0.221}, "O4": {"Vzz_1e21_V_per_m2": 2.02, "asymmetry": 0.81, "isotope": "17O", "quadrupole_coupling_size_MHz": 1.25, "highest_NQR_line_MHz": 0.341}, "O5": {"Vzz_1e21_V_per_m2": 2.69, "asymmetry": 0.42, "isotope": "17O", "quadrupole_coupling_size_MHz": 1.67, "highest_NQR_line_MHz": 0.484}, "O6": {"Vzz_1e21_V_per_m2": -1.0, "asymmetry": 0.72, "isotope": "17O", "quadrupole_coupling_size_MHz": 0.618, "highest_NQR_line_MHz": 0.171}, "O7": {"Vzz_1e21_V_per_m2": 1.99, "asymmetry": 0.62, "isotope": "17O", "quadrupole_coupling_size_MHz": 1.23, "highest_NQR_line_MHz": 0.347}, "O8": {"Vzz_1e21_V_per_m2": 2.93, "asymmetry": 0.29, "isotope": "17O", "quadrupole_coupling_size_MHz": 1.81, "highest_NQR_line_MHz": 0.535}}}, "ground_state": {"method": "r²SCAN", "program": "dft", "energy_above_hull_meV_per_atom": 27, "magnetic_order": "none"}, "notes_on_the_results": {"notes": ["Where the asymmetry is near 1, Vzz's sign and axis say little."]}, "run_times": {"this_property": ["r²SCAN single point with electric field gradients (24 atoms, 144 k-points): 22 s on 16 vCPUs (AMD EPYC)."]}}